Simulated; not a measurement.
{"formula": "ZnSnTeO6", "space_group": "P321", "property": "large polarons", "method": {"name": "r²SCAN, by Fröhlich's model and Feynman's solution of it, from the band masses, the Born charges and the vibrations at Γ", "program": "dft", "known_error": "In our tests on six simple semiconductors and halides, the electrons' coupling lay within 20% of the value that follows from measurements in five (listed by Devreese, arXiv:cond-mat/0004497) and was half of it in CuCl (whose measured phonon we took from memory), and holes, edges of d or f bands and compounds of Pb, Bi or Po weren't tested."}, "notes": ["Spin–orbit coupling is left out. Where an edge is made of the levels of Sn or Te, other than s levels, it can change that carrier's mass severalfold, and the other values change with the mass.", "Masses are in electron masses, at the polar phonons' energy from each band edge, and α is the Fröhlich coupling. The model leaves out short-range forces, which can trap a carrier whatever its α.", "Here k is in the reciprocal vectors of the cell that is given.", "The remaining notes are on the crystal's structure and ground state.", "The gap of an oxide of Zn, Cd, In or tetravalent Sn in r²SCAN is often half the real one."], "values": {"electron_frohlich_coupling": 1.32, "electron_polaron_binding_meV": 83, "electron_polaron_mass_m_e": 0.35, "hole_frohlich_coupling": null, "hole_polaron_binding_meV": null, "hole_polaron_mass_m_e": null, "mean_longitudinal_polar_phonon_meV": 62}, "structure": {"cell": {"a": 8.767, "c": 4.685}, "sites": [["Zn", "3e", 0.3701, 0, 0], ["Sn", "3f", 0.6986, 0, 0.5], ["Te", "1a", 0, 0, 0], ["Te", "2d", "1/3", "2/3", 0.4872], ["O", "6g", 0.0935, 0.2097, 0.2259], ["O", "6g", 0.1225, 0.5852, 0.2623], ["O", "6g", 0.2217, 0.4543, 0.7167]], "relaxed_in": "r²SCAN", "starting_structure": "a guess, made by putting other elements into another crystal's structure, and relaxing or resizing it with learned potentials"}, "ground_state": {"method": "r²SCAN", "program": "dft", "energy_above_hull_meV_per_atom": 0, "magnetic_order": "none"}, "notes_on_the_results": {"notes": ["ε∞ is 4.02 and ε₀ is 12.1, and 1/ε∞ − 1/ε₀, as a mean over directions, is 0.166. The longitudinal polar modes that screen most lie between 23 and 96 meV. One mean stands for them only roughly.", "Electrons, at Γ: the conductivity mass is 0.27, and α uses ⟨√m⟩² = 0.27. Summed over the polar modes, α is 1.32, and with a mean phonon of 61 meV the length √(ħ/2mω) is 15.2 Å. The polaron is bound by 82.8 meV, and its mass is 0.35.", "Holes, at Γ: the conductivity mass is 2.7, and α uses ⟨√m⟩² = 2.5. Summed over the polar modes, α is 4.06, and with a mean phonon of 61 meV the length √(ħ/2mω) is 5.0 Å. The polaron is bound by 264 meV, and its mass is 7.2. So heavy a carrier, with so short a length, may really be a small polaron, which this model doesn't describe. Many carriers would lie further from the edge than the band was followed, so the conductivity mass and the polaron's mass are rough. None of these numbers for the holes counts as a value, since in r²SCAN another valley at a point near k = (0, 0, 0.31), or a flat stretch of the band, lies within 0.05 eV of their edge, and the model leaves that out.", "Each band within 0.12 eV of an edge is calculated out to 0.4 Å⁻¹ from it, and interpolated smoothly between the calculated directions. The conductivity mass is from the carriers' mean squared speed in those bands, by Boltzmann's weights. Their kT is set to two fifths of the phonons' energy, so that a parabolic band's current would be carried at that energy.", "For the coupling and the range of masses, a band is taken as a parabola in each direction, which understates α and the polaron's mass where it flattens further out. Where it doesn't reach the phonons' energy, the parabola is fitted where it comes nearest to that, and is rough. In the coupling, a split-off band counts by its Boltzmann factor at 300 K, or is left out if it's over 0.04 eV away and flat in some direction. A polaron's mass is the conductivity mass times the factor that Feynman's whole solution gives for the ellipsoid that best fits its band."]}, "run_times": {"this_property": ["r²SCAN DFPT Γ-point phonons, permittivity and Born charges with their ground state (27 atoms, 45 k-points, further k-points of its own for the field's response): 4.4 min on 16 vCPUs (Intel Xeon).", "r²SCAN single point with band energies (27 atoms, 36 k-points, bands at 56 k-points): 30 s on 16 vCPUs (Intel Xeon).", "r²SCAN single point with band energies, 3 runs (27 atoms, 36 k-points, bands at 6 k-points): 28 to 33 s each on 4 vCPUs (Intel Xeon), summing to 93 s.", "Together these used 84 vCPU-minutes."]}}